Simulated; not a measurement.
{"material": "amorphous SiO₂/largely crystalline HfO₂ with an oxide layer of 50% Ga and 50% In", "family": "dipole layers between amorphous silica and largely crystalline hafnia", "design": {"dopant": "Ga", "codopant": "In", "share": 50}, "added_cations_1e14_per_cm2": {"Ga": 3.63, "In": 3.63}, "method": "Learned potentials made this structure. NEP89 quenched the two films, and PET-MAD relaxed them, and then, with every mass set to 25 u, melted the middle of the stack at 5000 K, held it at 3200 K for 4.5 ps, cooled it to 1400 K in 9 ps and then to 100 K, and relaxed it. r²SCAN at 500 eV (PAW, Γ point, dipole correction) then relaxed it for up to 12 steps, towards 0.12 eV/Å. Atoms tagged 0 stayed where the potentials put them, and those tagged 2 moved as one body. The undoped stacks' and crystalline oxides' values were calculated beforehand in the DFT code, with the same PAW files. A threshold shift is the vacuum step of a blank, which is the same stack with a layer of HfO₂, less this stack's.", "check_against_measurements": "This method missed its check: for six elements, differences between mean shifts were 0.32 V off, where 0.25 was allowed and predicting no change gives 0.44. That supports a large change's direction, and not its size. The other quantities are unchecked. No measured shift was compared for Ga. No measured shift was compared for In.", "limits": "There is no silicon channel, gate metal or fixed charge, and the layer was put at the interface by hand. The potentials have no explicit long-range electrostatics. PET-MAD's energies favour large dipoles more than r²SCAN's do, so it probably exaggerates differences between layers. The slab's free faces can set its gap. The melt's height is fixed by an assumed volume for each oxide, which the added thickness mostly repeats.", "note": "This is one small glass. Its step scatters from glass to glass by 0.6 to 1.2 V, depending on the layer, so only the mean of many is a prediction. A state's shares are as the DFT code divides it among the atoms, and another division would give other shares.", "zero_of_the_shifts": "The blank only adds HfO₂ to HfO₂, which should shift nothing, yet its vacuum step lies 0.26 ± 0.05 V from that of the stack with no layer, for an unknown cause. So the zero of these shifts is unsure by about that much, and those from the blank were mostly more negative than the measured ones. This layer's mean shift is negative from the blank and positive from the stack with no layer, so the calculation doesn't show which way it moves a threshold.", "threshold_shift_of_all_cells_V": {"mean": -0.091, "standard_error": 0.069, "cells": 128, "mean_from_the_stack_with_no_layer": 0.173}, "r2SCAN": {"vacuum_step_hafnia_less_silica_eV": -1.212, "slab_gap_eV": 3.006, "highest_filled_state_shares": {"O": 0.96, "Si": 0.0, "Hf": 0.04, "In": 0.0, "Ga": 0.0}, "lowest_empty_state_shares": {"O": 0.55, "Si": 0.03, "Hf": 0.05, "In": 0.35, "Ga": 0.03}, "threshold_shift_V": -0.377, "largest_force_left_eV_per_angstrom": 0.1, "dopants": {"Ga": {"effective_coordination_number": 3.69, "oxygen_bond_angstrom": 1.84, "share_of_its_oxygens_on_Si": 0.38, "share_of_its_oxygens_on_Hf": 0.62}, "In": {"effective_coordination_number": 4.38, "oxygen_bond_angstrom": 2.102, "share_of_its_oxygens_on_Si": 0.38, "share_of_its_oxygens_on_Hf": 0.81}}, "Si_O_Si_bridges": 40, "oxygens_on_one_Si": 16, "O_O_bonds": 0}, "structure_from_the_learned_potentials": {"cell_angstrom": [10.5, 10.5, 29.0], "elements": "O Si O O Si O O O O O O O Si Si O O Si Si O O Si O O O O O O Si Si O Si Si O Si Si Si O Si O O O Si Si O O O O O Si Si O O Si Si O O O O O O Si O O O O Si O O O O Si O O O O Hf O O Hf O O O O O O O Hf O O O O O O Hf O O O O Hf O O O Hf Hf O O Hf Hf O O O O O O O O Hf O Hf O Hf Hf O Hf O Hf O Hf O Hf Hf O Hf O O Hf O Hf Hf O O Hf O Hf O In O O Ga O O O O O In O O O Ga In In Ga Ga O", "tags": "11101010001001110000010010011111101100010101111100010010000101001011001012222211221111222121212211221211112221111112122212222121211121212221121111111111111111111111", "positions_angstrom": [[0.679, 6.725, 12.246], [2.714, 0.085, 16.366], [4.02, 8.845, 13.215], [10.174, 3.996, 5.337], [7.021, 2.936, 11.322], [6.128, 1.006, 5.815], [3.334, 3.036, 10.345], [4.032, 7.667, 8.438], [0.287, 7.834, 7.653], [8.171, 8.088, 8.003], [6.109, 1.91, 10.446], [9.475, 1.37, 5.728], [5.433, 10.312, 6.709], [3.366, 4.505, 9.675], [8.738, 10.41, 11.998], [2.947, 0.583, 12.123], [9.619, 8.668, 8.403], [2.504, 10.096, 6.971], [2.319, 4.42, 5.716], [2.261, 8.677, 6.169], [0.765, 8.012, 6.109], [6.852, 6.905, 10.071], [1.303, 0.606, 6.598], [10.314, 9.224, 5.498], [1.478, 0.864, 15.728], [5.412, 8.695, 6.392], [7.575, 3.194, 5.639], [2.032, 6.538, 11.345], [4.189, 10.041, 12.078], [4.701, 5.331, 10.154], [6.319, 4.678, 13.518], [9.195, 0.067, 10.44], [10.146, 3.926, 9.894], [4.936, 7.294, 7.134], [6.139, 5.639, 10.788], [10.094, 2.711, 10.966], [6.409, 2.52, 7.941], [6.594, 1.3, 9.003], [6.242, 6.45, 7.581], [0.808, 2.865, 12.028], [8.523, 5.543, 8.561], [8.925, 10.005, 13.539], [10.264, 0.127, 6.382], [8.02, 0.707, 9.533], [8.594, 2.634, 11.625], [5.543, 0.153, 12.77], [2.078, 5.377, 10.172], [7.052, 4.334, 10.514], [9.132, 2.937, 6.046], [0.816, 5.0, 5.969], [6.099, 10.469, 8.192], [2.255, 7.916, 10.458], [6.217, 2.586, 6.316], [9.75, 4.507, 8.435], [9.667, 9.049, 9.989], [9.269, 3.171, 7.65], [0.504, 5.069, 7.567], [4.152, 6.164, 6.258], [0.719, 6.55, 5.405], [4.324, 9.45, 10.546], [3.755, 4.588, 6.488], [3.241, 6.139, 12.325], [2.544, 9.824, 8.563], [3.454, 4.271, 8.052], [4.144, 0.13, 15.564], [7.463, 6.754, 8.574], [6.606, 1.011, 18.953], [6.31, 3.234, 12.766], [3.888, 0.28, 6.568], [4.923, 3.544, 5.99], [3.299, 8.696, 9.506], [9.679, 10.195, 7.845], [3.995, 0.684, 20.058], [2.757, 2.426, 21.643], [0.031, 2.418, 21.837], [4.161, 7.667, 22.133], [2.789, 0.669, 23.594], [8.041, 0.67, 23.594], [4.742, 3.677, 16.046], [5.363, 5.222, 17.106], [0.025, 5.914, 21.842], [8.035, 4.168, 23.608], [9.98, 7.046, 15.513], [4.602, 2.822, 18.061], [3.251, 6.769, 17.663], [7.662, 9.057, 14.089], [9.408, 4.164, 22.133], [2.785, 4.166, 23.603], [0.35, 0.663, 23.652], [1.416, 8.024, 19.266], [2.748, 5.912, 21.646], [7.624, 4.607, 14.541], [7.998, 5.912, 21.647], [8.01, 5.972, 19.548], [8.008, 2.428, 21.647], [0.032, 9.412, 21.834], [9.425, 4.171, 19.95], [5.065, 7.786, 15.403], [1.499, 2.417, 23.225], [8.038, 7.665, 23.598], [1.429, 2.876, 18.146], [5.596, 7.672, 23.663], [5.281, 7.421, 17.454], [5.616, 9.598, 14.483], [0.949, 5.729, 18.128], [6.892, 4.017, 19.626], [4.161, 4.168, 22.132], [6.75, 2.42, 23.23], [5.278, 9.417, 21.841], [3.686, 4.374, 19.818], [7.299, 7.588, 16.841], [9.273, 0.628, 19.99], [8.71, 5.363, 17.73], [2.325, 9.162, 17.037], [3.261, 0.828, 17.742], [0.346, 7.666, 23.658], [2.528, 6.269, 19.487], [5.601, 0.668, 23.655], [9.413, 7.663, 22.13], [5.594, 4.168, 23.662], [10.305, 9.447, 19.451], [4.167, 0.67, 22.129], [2.786, 7.665, 23.6], [6.745, 5.918, 23.233], [5.282, 2.421, 21.84], [10.227, 4.042, 18.082], [5.274, 5.92, 21.847], [3.078, 9.487, 19.288], [2.756, 9.416, 21.645], [1.168, 7.478, 16.952], [5.439, 0.736, 17.451], [8.811, 2.492, 17.773], [1.498, 9.413, 23.225], [6.154, 6.481, 19.112], [8.008, 9.416, 21.646], [2.984, 2.273, 19.297], [0.344, 4.164, 23.659], [9.418, 0.665, 22.128], [6.748, 9.417, 23.227], [3.853, 7.674, 20.041], [9.204, 7.623, 19.966], [1.494, 5.912, 23.229], [10.247, 3.513, 15.96], [7.954, 2.214, 19.553], [4.886, 9.291, 18.104], [8.215, 6.04, 15.873], [8.918, 0.7, 14.695], [1.918, 7.239, 15.046], [5.35, 4.543, 18.865], [4.988, 4.894, 14.413], [10.272, 9.172, 13.828], [2.877, 3.449, 15.669], [1.41, 0.139, 19.459], [6.245, 2.336, 16.021], [8.499, 9.196, 16.165], [10.087, 8.969, 17.475], [10.374, 1.203, 10.351], [6.258, 5.88, 12.418], [2.355, 2.116, 11.494], [3.756, 6.876, 14.082], [8.35, 2.433, 15.681], [0.445, 7.476, 13.879], [1.358, 2.628, 16.101], [6.683, 10.247, 16.214]]}, "structure_after_r2SCAN": {"cell_angstrom": [10.5, 10.5, 29.0], "elements": "O Si O O Si O O O O O O O Si Si O O Si Si O O Si O O O O O O Si Si O Si Si O Si Si Si O Si O O O Si Si O O O O O Si Si O O Si Si O O O O O O Si O O O O Si O O O O Si O O O O Hf O O Hf O O O O O O O Hf O O O O O O Hf O O O O Hf O O O Hf Hf O O Hf Hf O O O O O O O O Hf O Hf O Hf Hf O Hf O Hf O Hf O Hf Hf O Hf O O Hf O Hf Hf O O Hf O Hf O In O O Ga O O O O O In O O O Ga In In Ga Ga O", "tags": "11101010001001110000010010011111101100010101111100010010000101001011001012222211221111222121212211221211112221111112122212222121211121212221121111111111111111111111", "positions_angstrom": [[0.497, 6.712, 12.028], [2.468, 0.072, 16.087], [3.895, 8.804, 13.061], [10.174, 3.996, 5.337], [6.965, 2.928, 11.285], [6.128, 1.006, 5.815], [3.28, 3.084, 10.374], [4.032, 7.667, 8.438], [0.287, 7.834, 7.653], [8.171, 8.088, 8.003], [6.081, 1.855, 10.443], [9.475, 1.37, 5.728], [5.433, 10.312, 6.709], [3.316, 4.528, 9.653], [8.495, 10.435, 11.887], [2.848, 0.576, 12.007], [9.619, 8.668, 8.403], [2.504, 10.096, 6.971], [2.319, 4.42, 5.716], [2.261, 8.677, 6.169], [0.765, 8.012, 6.109], [6.843, 6.902, 10.062], [1.303, 0.606, 6.598], [10.314, 9.224, 5.498], [1.242, 0.838, 15.419], [5.412, 8.695, 6.392], [7.575, 3.194, 5.639], [1.898, 6.519, 11.218], [4.09, 10.041, 11.983], [4.632, 5.381, 10.128], [6.146, 4.659, 13.419], [9.152, 0.086, 10.408], [10.115, 3.917, 9.898], [4.936, 7.294, 7.134], [6.088, 5.637, 10.729], [10.045, 2.732, 11.0], [6.409, 2.52, 7.941], [6.594, 1.3, 9.003], [6.242, 6.45, 7.581], [0.752, 2.918, 12.065], [8.523, 5.543, 8.561], [8.751, 9.979, 13.403], [10.264, 0.127, 6.382], [8.062, 0.794, 9.452], [8.538, 2.683, 11.646], [5.423, 0.151, 12.698], [1.989, 5.393, 10.026], [6.966, 4.308, 10.448], [9.132, 2.937, 6.046], [0.816, 5.0, 5.969], [6.099, 10.469, 8.192], [2.216, 7.919, 10.41], [6.217, 2.586, 6.316], [9.75, 4.507, 8.435], [9.645, 9.068, 9.986], [9.269, 3.171, 7.65], [0.504, 5.069, 7.567], [4.152, 6.164, 6.258], [0.719, 6.55, 5.405], [4.315, 9.448, 10.478], [3.755, 4.588, 6.488], [3.039, 6.046, 12.239], [2.544, 9.824, 8.563], [3.454, 4.271, 8.052], [3.919, 0.084, 15.339], [7.463, 6.754, 8.574], [6.373, 1.007, 18.718], [6.19, 3.211, 12.69], [3.888, 0.28, 6.568], [4.923, 3.544, 5.99], [3.279, 8.685, 9.477], [9.679, 10.195, 7.845], [3.763, 0.673, 19.754], [2.484, 2.412, 21.348], [-0.242, 2.403, 21.542], [3.888, 7.653, 21.838], [2.516, 0.655, 23.299], [7.768, 0.655, 23.299], [4.466, 3.658, 15.842], [5.08, 5.22, 16.896], [-0.248, 5.9, 21.547], [7.762, 4.154, 23.314], [9.77, 7.087, 15.27], [4.316, 2.794, 17.825], [2.994, 6.77, 17.401], [7.522, 8.994, 13.977], [9.135, 4.15, 21.838], [2.512, 4.152, 23.308], [0.078, 0.648, 23.358], [1.166, 8.034, 19.008], [2.476, 5.898, 21.351], [7.419, 4.603, 14.463], [7.726, 5.898, 21.352], [7.785, 5.962, 19.254], [7.735, 2.414, 21.352], [-0.241, 9.398, 21.539], [9.19, 4.153, 19.644], [4.922, 7.723, 15.237], [1.226, 2.403, 22.93], [7.765, 7.651, 23.303], [1.169, 2.878, 17.838], [5.324, 7.658, 23.368], [5.042, 7.405, 17.301], [5.457, 9.553, 14.356], [0.686, 5.742, 17.856], [6.653, 4.0, 19.328], [3.888, 4.154, 21.838], [6.477, 2.406, 22.935], [5.005, 9.402, 21.546], [3.41, 4.353, 19.558], [7.089, 7.654, 16.746], [9.029, 0.624, 19.705], [8.455, 5.354, 17.43], [2.074, 9.164, 16.787], [2.974, 0.83, 17.464], [0.074, 7.651, 23.363], [2.26, 6.25, 19.204], [5.328, 0.654, 23.36], [9.14, 7.649, 21.835], [5.321, 4.154, 23.367], [10.083, 9.457, 19.212], [3.894, 0.656, 21.834], [2.513, 7.651, 23.305], [6.472, 5.903, 22.938], [5.009, 2.407, 21.545], [9.978, 4.045, 17.75], [5.002, 5.906, 21.552], [2.821, 9.476, 19.008], [2.483, 9.401, 21.35], [0.912, 7.488, 16.694], [5.154, 0.755, 17.264], [8.564, 2.49, 17.479], [1.225, 9.398, 22.93], [5.912, 6.456, 18.911], [7.735, 9.401, 21.351], [2.652, 2.222, 19.038], [0.071, 4.15, 23.364], [9.145, 0.65, 21.833], [6.475, 9.403, 22.932], [3.604, 7.651, 19.743], [8.963, 7.616, 19.683], [1.221, 5.898, 22.934], [10.004, 3.511, 15.658], [7.726, 2.218, 19.263], [4.618, 9.295, 17.868], [7.969, 6.18, 15.636], [8.711, 0.66, 14.573], [1.706, 7.249, 14.82], [5.083, 4.506, 18.631], [4.776, 4.875, 14.233], [10.141, 9.196, 13.546], [2.625, 3.415, 15.376], [1.179, 0.192, 19.21], [5.968, 2.337, 15.787], [8.246, 9.309, 16.065], [9.878, 8.997, 17.247], [10.346, 1.208, 10.432], [6.175, 5.88, 12.351], [2.275, 2.151, 11.49], [3.57, 6.855, 13.951], [8.07, 2.477, 15.409], [0.249, 7.491, 13.644], [1.094, 2.602, 15.775], [6.441, 10.293, 16.045]]}, "run_times": ["melt and quench of 2 cells with the learned potential PET-MAD, 64 runs (164 atoms): 2,065 to 4,685 s each on 4 vCPUs (AMD EPYC, Intel Xeon).", "r²SCAN relaxation, 128 runs (164 atoms): 97 to 764 s each on 16 vCPUs (AMD EPYC, Intel Xeon).", "HSE06 single point, 4 runs (164 atoms): 404 to 773 s each on 16 vCPUs (AMD EPYC, Intel Xeon)."]}